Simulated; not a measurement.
{"formula": "CaCuN", "space_group": "P4_2/mmc", "property": "point defect", "of": {"defect": "Ho on Ca's site"}, "method": {"name": "r²SCAN supercell at one k-point, searched from several starting structures in PBEsol, corrected for its size, and set against HSE06's band edges, with the 4f electrons of Ho held in the core, as many as Ho³⁺ has", "program": "VASP 6.6.1, with our DFT code for the band edges and the permittivity, and pydefect 0.10.1 for the correction", "known_error": "This sort of defect wasn't checked systematically, but donors' levels deeper than 0.1 eV were 0.4 eV from measured ones on average, and anion vacancies' 0.6 eV; any level at which the 4f shell of Ho gains or loses an electron is missing, and so is any charge that needs one; formation energies were 0.5 eV off for Schottky and Frenkel pairs, nearly all in halides, and a like calculation of neutral oxygen vacancies was 0.8 eV off."}, "notes": ["Charges from +1 to −1 were calculated, in a supercell of 48 atoms whose images lie 10.0 Å apart. There, at one mean-value k-point, away from Γ, VASP relaxed nine defect structures with PBEsol, and then, with r²SCAN, the best at each charge that the defect held. A relaxation stops, often at its first step in the second functional, once it is predicted to gain under 4 meV more in the first or 8 meV in the second, and that gain is counted. One that runs out of steps may have up to 50 meV left. The size correction (after Kumagai and Oba) uses a static permittivity of 12.2 to 17.6 by axis, from our DFT code's perturbation theory with r²SCAN. That functional gives this crystal a direct gap of only 0.51 eV, so the permittivity is a rough one, from a coarse k-mesh that avoids the points of high symmetry.", "Only the nearest neighbours are listed, so longer bonds may be left out."], "caution": "Some of these results are doubtful; see the notes after them.", "values": {"host_band_gap_eV": 1.38, "stable_charges": [1, 0], "further_charges_may_be_stable": true, "transition_levels": [{"charges": "+1/0", "above_valence_band_eV": 1.37, "below_conduction_band_eV": 0.01, "kind": "shallow donor"}], "formation_energy_with_fermi_level_at_valence_band_top_eV": {"+1": -0.19, "0": 1.18}, "formation_energy_with_fermi_level_in_mid_gap_eV": 0.5, "growth_for_these_energies": {"favours_the_defect": "most", "chemical_potentials_from_elements_at_0_K_eV": {"Ho": -2.99, "Ca": -0.88}, "in_equilibrium_with": ["elemental Cu", "solid HoN from the Materials Project"]}}, "structure": {"cell": {"a": 3.667, "c": 6.755}, "sites": [["Ca", "2e", 0, 0, 0.25], ["Cu", "2b", 0.5, 0.5, 0], ["N", "2c", 0, 0.5, 0]], "relaxed_in": "r²SCAN", "starting_structure": "a calculated one from the Alexandria database"}, "ground_state": {"method": "r²SCAN", "program": "our DFT code", "energy_above_hull_meV_per_atom": 0, "magnetic_order": "none"}, "notes_on_the_results": {"notes": ["Aligned by the mean electrostatic potential, HSE06's valence-band top lies 0.73 eV below r²SCAN's, and its conduction-band bottom 0.15 eV above r²SCAN's, whose gap is 0.50 eV with the supercell's settings. Unless it is said below, a deep level stays put while those edges move, so its depth changes by that edge's shift.", "The level (+1/0) is shallow: no deeper state of its electron was found by a search that began in PBEsol, and a hydrogen-like model with a calculated band mass of 0.25 free-electron masses binds it by roughly 0.014 eV.", "At a charge of +1, it has 4 N at 2.34 Å, where Ca had 4 N at 2.49 Å.", "The 4f electrons of Ho are held in the core, so any band edge, level or trapping that they would bring is left out. At a charge of −1 the extra electrons spread widely from each of the search's usual starting structures that settled in PBEsol, whose conduction band lies too low. So three distorted starting structures were relaxed again at a k-point where that band lies 0.10 eV higher. None gave a settled structure with those electrons localised in the gap. A DX centre isn't ruled out.", "N₂ is taken as no richer than at 1000 K and 1 bar, and all else is at 0 K. With the Fermi level less than 0.19 eV above the valence-band top its energy is below zero, so it would form until it had pushed the Fermi level back.", "The remaining notes are on the crystal's structure and ground state.", "In r²SCAN, a gap as narrow as this crystal's is often half the real one, or less."]}, "run_times": {"this_property": ["Our DFT code, r²SCAN single point (6 atoms, 100 k-points): 5 s on 4 vCPUs (Intel Xeon).", "Our DFT code, HSE06 single point with band energies (6 atoms, 216 k-points, bands at 2 k-points): 54 s on 16 vCPUs (Intel Xeon).", "Our DFT code, r²SCAN single point with band energies (6 atoms, 216 k-points, bands at 4 k-points): 5 s on 4 vCPUs (Intel Xeon).", "Our DFT code, r²SCAN DFPT permittivity and Born charges with their ground state (6 atoms, 108 k-points): 2.1 min on 4 vCPUs (Intel Xeon).", "Our DFT code, r²SCAN DFPT Γ-point phonons with their ground state (6 atoms, 108 k-points): 4.4 min on 4 vCPUs (Intel Xeon).", "pydefect, finite-size charge corrections, 8 runs: 2 to 3 s each on 4 vCPUs (AMD EPYC), summing to 18 s.", "Its runs, timed or not, include those on the perfect crystal, and any on an element, but not those behind its hull of competing phases."]}}